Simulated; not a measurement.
{"formula": "W3MoSe8", "space_group": "P-6m2", "property": "core-level shift in X-ray photoemission", "of": {"line": "W 4f", "reference": "tungsten, in space group 229"}, "method": {"name": "r²SCAN without spin–orbit coupling, with a core electron taken out of one atom in a supercell of 108 atoms, and the valence electrons relaxed (ΔSCF). Our own script subtracts the reference crystal's result", "program": "VASP 6.6.1, with our DFT code and pydefect 0.10.1 for a charged supercell's images", "known_error": "In our tests on 31 lines of mostly covalent crystals with a gap and no oxygen or halogen, it missed the measured shifts by 0.3 eV on average, usually too high, and by about 0.9 in diamond, AlN and ZnS, while in ionic oxides most shifts were about 1 eV too high."}, "notes": ["The hole leaves the supercell charged. The screening part includes a correction of −0.05 eV for its periodic images, with the electrons' permittivity of 6.4 to 14.8 that our DFT code gives in r²SCAN.", "Counted from the valence band's top, as the known error's measurements of such crystals are too, a shift tells as much of that top as of the atom's charge. Counted from the Fermi level, as most spectra are, the line would lie higher by up to that top's real distance from the conduction band. The top is r²SCAN's, whose error differs between kinds of state, so a small shift between two crystals with unlike tops may be the functional's.", "The sites of W are numbered as the structure lists them, and a value without a site is the mean over its atoms.", "A positive shift is a higher binding energy than the reference's. The initial-state part is from the level's depth in the ground state, and the screening part is positive where the hole is screened less well than in the reference. Satellites, vibrations and surfaces are left out.", "The level's depth is from the crystal's own cell, and the screening part from two runs of the supercell with the same settings, with the hole and without. There the hole's atom is a species of its own, and the others may have softer PAW files.", "The reference was calculated at its measured structure."], "caution": "The crystal's structure or ground state is in some doubt; see the notes after the results.", "values": {"binding_energy_from_the_valence_band_top_eV": 31.84, "binding_energy_shift_eV": 0.44, "initial_state_part_eV": 0.33, "screening_part_eV": 0.11, "binding_energy_from_the_valence_band_top_by_site_eV": {"W1": 31.84, "W2": 31.83}, "binding_energy_shift_by_site_eV": {"W1": 0.44, "W2": 0.43}, "initial_state_part_by_site_eV": {"W1": 0.33, "W2": 0.33}, "screening_part_by_site_eV": {"W1": 0.11, "W2": 0.11}, "counted_from": "the valence band's top", "reference_counted_from": "the Fermi level"}, "structure": {"cell": {"a": 3.301, "c": 26.271}, "sites": [["W", "1a", 0, 0, 0], ["W", "2h", "1/3", "2/3", 0.2502], ["Mo", "1b", 0, 0, 0.5], ["Se", "2g", 0, 0, 0.1869], ["Se", "2g", 0, 0, 0.3136], ["Se", "2h", "1/3", "2/3", 0.0634], ["Se", "2h", "1/3", "2/3", 0.4369]], "relaxed_in": "r²SCAN+rVV10", "starting_structure": "an ordered model of a disordered alloy, made by putting other elements into a structure from the Materials Project or the Crystallography Open Database and relaxing it with the learned potential PET-OMat"}, "ground_state": {"method": "r²SCAN+rVV10", "program": "our DFT code", "energy_above_hull_meV_per_atom": 1, "magnetic_order": "none"}, "notes_on_the_results": {"notes": ["The remaining notes are on the crystal's structure and ground state.", "At its size, the gap in r²SCAN+rVV10 is typically 20 to 40% too narrow, by our tests, and can be under half the real one."]}, "run_times": {"this_property": ["Our DFT code, r²SCAN DFPT permittivity and Born charges with their ground state (12 atoms, 242 k-points, further k-points of its own for the field's response): 67 s on 16 vCPUs (AMD EPYC).", "pydefect, image-charge correction: 2 s on 4 vCPUs (AMD EPYC).", "Its runs, timed or not, include those on its reference."]}}